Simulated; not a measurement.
{"formula": "NaLiCuBr3", "space_group": "P2_1/m", "property": "band gap", "method": {"name": "HSE06, without phonons or spin–orbit coupling, but for the values that name the coupling", "program": "dft", "known_error": "In our tests on 80 compounds of Cu or Ag, HSE06 missed the measured gap by 0.35 eV on average, and was usually too narrow."}, "notes": ["The remaining notes are on the crystal's structure and ground state.", "r²SCAN binds monovalent Cu in halides too weakly against divalent Cu and the metal, by 0.3 to 0.5 eV for each Cu atom in our tests against measurement. So it makes the real CuCl, CuBr and CuI unstable, and halides with less Cu too stable."], "structure": {"cell": {"a": 8.049, "b": 3.922, "c": 9.27, "beta": 102.83}, "sites": [["Na", "2e", 0.186, 0.25, 0.21], ["Li", "2e", 0.6485, 0.25, 0.1326], ["Cu", "2e", 0.0727, 0.25, 0.576], ["Br", "2e", 0.0987, 0.25, 0.8476], ["Br", "2e", 0.5688, 0.25, 0.8428], ["Br", "2e", 0.7585, 0.25, 0.479]], "relaxed_in": "r²SCAN", "starting_structure": "a calculated one from the Alexandria database"}, "values": {"band_gap_eV": 3.35, "gap_type": "direct", "valence_top_at": "Γ", "conduction_bottom_at": "Γ", "least_direct_gap_eV": 3.35, "band_gap_with_spin_orbit_eV": 3.34}, "ground_state": {"method": "r²SCAN", "program": "dft", "energy_above_hull_meV_per_atom": 39, "band_gap_eV": 2.2, "magnetic_order": "none"}, "notes_on_the_results": {"notes": ["The gap with spin–orbit coupling is HSE06's, less the 0.01 eV that the coupling takes from the gap in r²SCAN on this structure."]}, "run_times": {"this_property": ["HSE06 single point with band energies (12 atoms, 48 k-points, bands at 4 k-points): 21 s on 16 vCPUs (Intel Xeon).", "r²SCAN+SOC single point with band energies (12 atoms, 36 k-points, with a search for the band edges over many further k-points): 15 s on 16 vCPUs (Intel Xeon).", "Together these used 9.6 vCPU-minutes.", "Of these, the runs added for a study of the band edges with spin–orbit coupling (methods run: r²SCAN+SOC) used 4.0 vCPU-minutes.", "A calculation may also rest on runs that weren't added for it."]}}